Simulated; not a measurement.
{"formula": "La6GaSn2", "space_group": "P-62m", "property": "plasma frequency and Fermi velocity", "method": {"name": "r²SCAN", "program": "The DFT code and BoltzTraP2 26.3.1", "known_error": "In our tests on 28 metals, its plasma frequencies missed the measured ones by 13% in the median and were mostly too high, most of all in the magnets Fe and FeSn, at 1.7 and 2.6 times the measured."}, "notes": ["BoltzTraP2 interpolated the bands from 800 irreducible k-points. The sums over the Fermi surface are at 300 K, without spin–orbit coupling. The plasma frequency is Drude's, unscreened. All electrons are taken to have one mean free path λ, which isn't calculated. Correlations that make electrons heavier are left out.", "These are the figures of the magnetic order that is given, and can change much with that order.", "The remaining notes are on the crystal's structure and ground state.", "r²SCAN can give a metal moments that are too large, or that the real one lacks, and can choose the wrong order."], "values": {"plasma_frequency_eV": 1.53, "rms_fermi_velocity_1e5_m_per_s": 2.13, "resistivity_times_mean_free_path_1e-16_ohm_m2": 49.2, "lowest_plasma_frequency_eV": 1.31, "highest_plasma_frequency_eV": 1.9, "resistivity_times_mean_free_path_along_best_axis_1e-16_ohm_m2": 32.3, "resistivity_times_mean_free_path_along_worst_axis_1e-16_ohm_m2": 66.5, "spin_polarisation_of_current_percent": 95}, "structure": {"cell": {"a": 8.704, "c": 4.603}, "sites": [["La", "3f", 0.4133, 0, 0], ["La", "3g", 0.7538, 0, 0.5], ["Ga", "1a", 0, 0, 0], ["Sn", "2d", "1/3", "2/3", 0.5]], "relaxed_in": "r²SCAN", "starting_structure": "a calculated one from the Alexandria database"}, "ground_state": {"method": "r²SCAN", "program": "dft", "energy_above_hull_meV_per_atom": 0, "magnetic_order": "ferromagnetic"}, "notes_on_the_results": {"notes": ["The plasma frequency is 1.31 eV in the ab plane and 1.90 along c, with a root mean square of 1.53.", "The resistivity times λ is 66.5 × 10⁻¹⁶ Ω m² in the ab plane and 32.3 along c, with a harmonic mean of 49.2.", "The mean plasma frequency is 1.51 eV for the majority spin and 0.24 eV for the minority spin, which add in squares. In these sums the two spins have 0.66 and 0.01 states per eV and atom, with root-mean-square velocities of 2.11 and 3.44 × 10⁵ m/s. With one relaxation time, the current's spin polarisation is 95%, in favour of the majority spin.", "The remaining notes are on the crystal's structure and ground state.", "The crystal's relaxation began in space group Amm2 with 9 atoms in the primitive cell, and ended within 0.03 Å of the higher symmetry of space group P-62m."]}, "run_times": {"this_property": ["r²SCAN single point with band energies, 7 runs (9 atoms, 288 k-points, spin-polarised): from 35 s (bands at 54 k-points) to 3.4 min (bands at 800 k-points) on 16 vCPUs (AMD EPYC), summing to 14 min.", "BoltzTraP2, band interpolation and Boltzmann transport, 4 runs (9 atoms): from 6 s (12 bands, 54 irreducible k-points) to 9 s (12 bands, 800 irreducible k-points) on 4 vCPUs (AMD EPYC), summing to 27 s.", "Together these used 3.8 vCPU-hours."]}}